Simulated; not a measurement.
{"formula": "La2SF4", "space_group": "R-3m", "property": "elastic stiffness", "method": {"name": "r²SCAN, from the stresses under strains of about 1% with the atoms relaxed, at 0 K", "program": "dft", "known_error": "In our tests of r²SCAN on semiconductors and insulators without moments, the bulk modulus was typically 6% from the measured one (167 crystals), and the shear modulus 4%, mostly too high (57)."}, "notes": ["The constants are the independent ones, in Voigt's notation, with x along a and y in the plane of a and b.", "The first three moduli are a polycrystal's, as Hill's means of Reuss's and Voigt's bounds, and they give the sound speeds and the Debye temperature. The hydrostatic bulk modulus is a single crystal's, in the limit of zero pressure. The minimum conductivity is Cahill's estimate of what vibrations alone would carry in the same solid fully disordered, at high temperature, and isn't the crystal's.", "An elastically stable crystal can still have unstable vibrations.", "The remaining notes are on the crystal's structure and ground state.", "The gap of a halide in r²SCAN is typically 25 to 35% too narrow, by our tests."], "values": {"bulk_modulus_GPa": 104, "shear_modulus_GPa": 45.0, "young_modulus_GPa": 118, "poisson_ratio": 0.31, "elastically_stable": true, "elastic_constants_GPa": {"C11": 193, "C12": 103, "C13": 47.8, "C33": 168, "C44": 35.7, "C14": 5.0}, "density_g_per_cm3": 5.65, "hydrostatic_bulk_modulus_GPa": 102, "bulk_modulus_bounds_GPa": [102, 106], "shear_modulus_bounds_GPa": [43.0, 47.0], "universal_anisotropy_index": 0.49, "bulk_over_shear_modulus": 2.31, "young_moduli_along_x_y_z_GPa": [133, 133, 152], "linear_compressibilities_along_x_y_z_per_TPa": [2.65, 2.65, 4.45], "longitudinal_sound_speed_km_per_s": 5.39, "transverse_sound_speed_km_per_s": 2.82, "mean_sound_speed_km_per_s": 3.16, "debye_temperature_K": 371, "minimum_lattice_thermal_conductivity_W_per_m_K": 0.96}, "structure": {"cell": {"a": 4.16, "c": 22.676}, "sites": [["La", "6c", 0, 0, 0.2455], ["S", "3a", 0, 0, 0], ["F", "6c", 0, 0, 0.1386], ["F", "6c", 0, 0, 0.429]], "relaxed_in": "r²SCAN", "starting_structure": "a calculated one, made by putting other elements into a structure from the Materials Project or the Crystallography Open Database and relaxing it with the learned potential PET-OMat"}, "ground_state": {"method": "r²SCAN", "program": "dft", "energy_above_hull_meV_per_atom": 0, "magnetic_order": "none"}, "run_times": {"this_property": ["r²SCAN relaxation in a fixed cell for the elastic constants, 4 runs (7 atoms, 196 k-points, 4 steps): 7 to 9 s each on 16 vCPUs (AMD EPYC), summing to 33 s."]}}